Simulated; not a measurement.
{"formula": "ScPd6Cu", "space_group": "P4/mmm", "property": "optical response and colour of a metal", "method": {"name": "r²SCAN", "program": "dft", "known_error": "In our tests on 21 metals, its reflectance near 633 nm missed the measured one by 4 percentage points in the median, but by 19 to 28 in copper, TiN and AuAl₂, and in an earlier test by 38 in VN."}, "notes": ["The spectrum is that of independent particles, without local fields or spin–orbit coupling. The free electrons' damping isn't calculated, but taken as 0.1 eV. The transitions between bands are smeared by 0.1 eV, and their lifetimes, which would smooth peaks and dips, are left out.", "A reflectance is a flat surface's at normal incidence, and the colour is that of its mirror reflection in daylight. They and ε are means over polarisations. The film is free-standing and has that mean ε, and the sunlight is AM1.5G. The sphere is far smaller than the wavelength, and a value for a range is a mean over photon energy. The dip is the lowest clear local minimum from 390 to 750 nm, and its place is only rough.", "The lowest plasmon is taken as the first energy at which ε₁ rises through zero with an ε₂ under 2, or under 5 if that zero is sharp. The strongest peak of energy loss can lie far higher. Over 8 eV ε₁ often grazes zero, so the plasmon can be many eV wide, and another zero could have counted. Its energy hasn't been tested against measurement."], "structure": {"cell": {"a": 3.909, "c": 7.826}, "sites": [["Sc", "1a", 0, 0, 0], ["Pd", "1c", 0.5, 0.5, 0], ["Pd", "1d", 0.5, 0.5, 0.5], ["Pd", "4i", 0, 0.5, 0.2571], ["Cu", "1b", 0, 0, 0.5]], "relaxed_in": "r²SCAN", "starting_structure": "a calculated one from the Alexandria database"}, "values": {"unscreened_plasma_energy_of_free_electrons_eV": 4.57, "least_unscreened_plasma_energy_over_polarisations_eV": 4.26, "polarisation_of_plasmon_and_onset": "none, as they are those of the mean ε", "lowest_plasmon_eV": 8.71, "interband_onset_eV": null, "reflectance_percent": {"450 nm": 65, "550 nm": 56, "633 nm": 50, "650 nm": 51}, "permittivity_at_633_nm": {"ε1": 2.5, "ε2": 19}, "dip_in_reflectance": {"wavelength_nm": 620, "reflectance_percent": 50}, "interband_ε2": {"0.5 eV": 101, "0.75 eV": 47, "1 eV": 30, "1.25 eV": 23, "1.5 eV": 19, "2 eV": 19, "3 eV": 13, "5 eV": 6.4}, "colour_CIELAB": {"L*": 79, "a*": -3, "b*": -7, "C*": 8}, "sunlight_absorbed_by_an_opaque_piece_percent": 37, "daylight_through_a_10_nm_film_percent": 18, "width_of_hyperbolic_range_eV": 0.0, "absorption_of_a_small_sphere_in_water_um2_per_um3": {"400 to 700 nm": 13, "700 to 1350 nm": 6.0}, "mean_interband_ε2_from_800_to_2500_nm": 39}, "ground_state": {"method": "r²SCAN", "program": "dft", "energy_above_hull_meV_per_atom": 33, "magnetic_order": "none"}, "notes_on_the_results": {"notes": ["The free electrons' plasma energy is 4.57 eV (4.7 across c and 4.3 along c). The mean ε₁ first rises through zero at 1.80 eV, but with an ε₂ of 19 that is too damped to count as a plasmon. The lowest zero that is sharp, or has little loss, is the plasmon at 8.71 eV.", "Up to 8 eV, the mean ε₂ of the transitions between bands has local peaks of 27 at 2.4 eV and 12 at 4.1 eV. It is already over 1 at 0.3 eV, the lowest energy that is looked at, so no onset is given. A clear window, in which it stays under 1 just above the plasmon, is looked for only where the plasmon lies under 5 eV.", "Between 0.5 and 5 eV, a small sphere of it in water absorbs with its most prominent peak at 3.64 eV, where its cross-section for each volume is 45 μm² per μm³ and ε is −3.5 + 7.3i for the polarisation that absorbs most. By 5 eV that cross-section has risen further, to 84. The sphere's plasmon needs ε₁ near −3.5 and a small ε₂.", "From 1.63 eV to 1.88 eV, ε₁ is negative for one polarisation and positive for another, and that is the widest of several such stretches. But to count as hyperbolic it has to be larger in size than ε₂ in both, and no such range is 0.05 eV wide. Within that stretch it comes nearest at 1.76 eV, where ε is −1.6 + 18i across c and 1.9 + 21i along c."]}, "run_times": {"this_property": ["r²SCAN single point with independent-particle optics (8 atoms, 486 k-points, 143 bands, k·p interpolation between the k-points): 2.3 min on 4 vCPUs (Intel Xeon)."]}}